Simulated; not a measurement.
{"formula": "Li2EuGeS4", "space_group": "I-42m", "property": "the gap and the moments in a hybrid functional", "method": {"name": "a hybrid functional, starting from the crystal as relaxed in r²SCAN", "program": "our DFT code", "settings": {"hybrid": "r2SCAN0"}, "run_in": "r²SCAN0", "as_run": ["Our DFT code calculated the crystal as relaxed in r²SCAN, with no atom moved and in its magnetic order, in r²SCAN0, which has 25% exact exchange at every range, with the rest of exchange and correlation from r²SCAN."], "in_general": "Bands and any moments are made self-consistent in the hybrid from the ground state's magnetic order, with atoms held and without spin–orbit coupling. The less a crystal screens, the more exact exchange it needs. In our tests against 125 nonmagnetic solids' measured gaps, HSE06 was mostly nearer where PBE0 gave under 5 eV, which averaged 0.5 too wide. PBE0 was nearer above. Beyond 6.5 eV both fell short. Our DFT code gives the levels and the moments, and our own scripts find the band edges among them.", "caveats": ["With divalent europium a hybrid's gap can depend on the code. In HSE06, on the same structures of 18 such crystals, VASP's gap was 6 to about 75% narrower than that of our DFT code, with a median of 13%. The difference was mostly about 0.2 eV, so it matters most in narrow gaps. Our DFT code is probably nearer to HSE06's own result, since its all-electron and PAW gaps agreed within 3% in three such crystals, though no independent code has confirmed that."]}, "notes": ["Our DFT code calculated the crystal as relaxed in r²SCAN, with no atom moved and in its magnetic order, in r²SCAN0, which has 25% exact exchange at every range, with the rest of exchange and correlation from r²SCAN."], "structure": {"cell": {"a": 6.539, "c": 7.691}, "sites": [["Li", "4d", 0, 0.5, 0.25], ["Eu", "2a", 0, 0, 0], ["Ge", "2b", 0, 0, 0.5], ["S", "8i", 0.1973, 0.1973, 0.336]], "relaxed_in": "r²SCAN", "starting_structure": "a measured one from the Crystallography Open Database"}, "values": {"band_gap_by_r²SCAN0_in_eV": 3.16}, "notes_on_the_results": {"notes": ["Band gap (r²SCAN0): 3.16 eV, indirect. The least direct gap is 3.22 eV. That is in the zone of the magnetic cell, which is twice as large as the crystal's primitive cell and folds its bands. r²SCAN's own gap is 0.36 eV, and its least direct gap is 0.39 eV. With divalent europium this gap depends on the code: VASP's is usually narrower than our DFT code's.", "Moments in r²SCAN0: Eu 6.94 (6.87 before) μB, with a net moment of 0.00 μB per formula unit."]}, "run_times": {"this_calculation": ["Our DFT code, r²SCAN0 single point (16 atoms, 32 k-points, spin-polarised): 25 s on 16 vCPUs (AMD EPYC)."]}}